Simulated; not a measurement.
{"formula": "SrAsF5", "space_group": "Pbcm", "property": "electronic permittivity and Born charges", "method": {"name": "HSE06 perturbation theory, with the ions held, on the structure from r²SCAN", "program": "dft", "known_error": "In our tests of HSE06 on 19 crystals without moments, the electronic permittivity was typically 2% from the measured one, and at worst 35% too low."}, "notes": ["The indices and the reflectance, at normal incidence, hold well below the gap and above the vibrations, and the polarisability is by Clausius and Mossotti's relation. A single permittivity is a mean over directions, and the single index and the reflectance follow from the mean electronic permittivity. The principal indices are listed lowest first, and the birefringence is their spread.", "Tensors have x along a and y in the plane of a and b, and a Born tensor is that of the atom at its site's listed position, with a row for each direction of the field. An element's sites are numbered in the structure's order.", "The structure's stability wasn't tested in HSE06.", "The remaining notes are on the crystal's structure and ground state.", "The gap of a halide in r²SCAN is typically 25 to 35% too narrow, by our tests."], "values": {"electronic_permittivity": 2.35, "refractive_index": 1.53, "principal_refractive_indices": [1.511, 1.513, 1.576], "birefringence": 0.065, "reflectance_below_the_gap": 0.044, "electronic_polarisability_Å3_per_formula_unit": 7.69, "electronic_permittivity_tensor": [[2.29, 0, 0], [0, 2.28, 0], [0, 0, 2.49]], "born_charges_e": [{"site": "Sr", "mean": 2.6, "tensor": [[2.47, 0, 0], [0, 2.49, -0.1], [0, -0.06, 2.83]]}, {"site": "As", "mean": 3.49, "tensor": [[3.17, 0.59, 0], [0.74, 3.09, 0], [0, 0, 4.21]]}, {"site": "F1", "mean": -1.0, "tensor": [[-1.07, 0.47, 0], [0.43, -1.05, 0], [0, 0, -0.86]]}, {"site": "F2", "mean": -1.28, "tensor": [[-1.17, 0.18, -0.66], [0.41, -1.13, 0.53], [-0.75, 0.34, -1.54]]}, {"site": "F3", "mean": -1.27, "tensor": [[-1.12, -0.36, 0.44], [-0.24, -1.14, 0.69], [0.34, 0.74, -1.55]]}]}, "structure": {"cell": {"a": 4.407, "b": 8.725, "c": 10.788}, "sites": [["Sr", "4c", -0.0096, 0.25, 0], ["As", "4d", 0.3697, 0.5653, 0.25], ["F", "4d", 0.089, 0.7144, 0.25], ["F", "8e", 0.0982, 0.0108, 0.6176], ["F", "8e", 0.5257, 0.6968, 0.1153]], "relaxed_in": "r²SCAN", "starting_structure": "a guess, made by putting other elements into another crystal's structure, and relaxing or resizing it with learned potentials"}, "ground_state": {"method": "r²SCAN", "program": "dft", "energy_above_hull_meV_per_atom": 28, "magnetic_order": "none"}, "run_times": {"this_property": ["HSE06 single point (28 atoms, 8 k-points): 24 s on 16 vCPUs (Intel Xeon).", "HSE06 DFPT permittivity and Born charges with their ground state (28 atoms, 8 k-points, further k-points of its own for the field's response): 3.6 min on 16 vCPUs (Intel Xeon).", "Together these used 64 vCPU-minutes."]}}